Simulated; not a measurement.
{"formula": "KNa2At3", "space_group": "I4/mmm", "property": "band gap", "method": {"name": "HSE06, without phonons or spin–orbit coupling, but for the values that name the coupling", "program": "dft", "known_error": "We have no test against measurement on compounds of At, and in our tests on ten ionic halides to which it gave 4 to 6 eV, HSE06 was 1.1 to 2.6 eV narrower than the measured band gap."}, "notes": ["The change that spin–orbit coupling makes to the gap is from HSE06 made self-consistent with it.", "The remaining notes are on the crystal's structure and ground state.", "Nearly all the compounds of At from which the hull is built are copies of like elements' compounds, so a missing competing phase is likelier than usual.", "Spin–orbit coupling, left out unless a result names it, is strong in At. In our r²SCAN tests it raised four astatides' formation energies by 0.2 eV per At atom, lowered KAtF₄'s by as much, and narrowed the astatides' gaps by up to 0.9 eV."], "structure": {"cell": {"a": 4.837, "c": 20.273}, "sites": [["K", "2a", 0, 0, 0], ["Na", "4e", 0, 0, 0.3332], ["At", "2b", 0, 0, 0.5], ["At", "4e", 0, 0, 0.1726]], "relaxed_in": "r²SCAN+rVV10", "starting_structure": "a guess, made by putting other elements into another crystal's structure, with its cell estimated from like compounds, by learned potentials and a fit to DFT's volumes"}, "values": {"band_gap_eV": 3.46, "gap_type": "direct", "valence_top_at": "Γ", "conduction_bottom_at": "Γ", "least_direct_gap_eV": 3.46, "band_gap_with_spin_orbit_eV": 2.49, "least_direct_gap_with_spin_orbit_eV": 2.49}, "ground_state": {"method": "r²SCAN+rVV10", "program": "dft", "energy_above_hull_meV_per_atom": 22, "band_gap_eV": 3.19, "band_gap_with_spin_orbit_eV": 2.31, "magnetic_order": "none"}, "run_times": {"this_property": ["HSE06 single point with band energies (6 atoms, 25 k-points, bands at 2 k-points): 20 s on 16 vCPUs (Intel Xeon).", "HSE06 single point (6 atoms, 25 k-points): 10 s on 16 vCPUs (Intel Xeon).", "HSE06+SOC single point (6 atoms, 25 k-points): 89 s on 16 vCPUs (Intel Xeon).", "Together these used 32 vCPU-minutes."]}}